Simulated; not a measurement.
{"formula": "Sc6In2CO", "space_group": "Fm-3m", "property": "optical response and colour of a metal", "method": {"name": "r²SCAN", "program": "dft", "known_error": "In our tests on 21 metals, its reflectance near 633 nm missed the measured one by 4 percentage points in the median, but by 19 to 28 in copper, TiN and AuAl₂, and in an earlier test by 38 in VN."}, "notes": ["The spectrum is that of independent particles, without local fields or spin–orbit coupling. The free electrons' damping isn't calculated, but taken as 0.1 eV. The transitions between bands are smeared by 0.1 eV, and their lifetimes, which would smooth peaks and dips, are left out.", "A reflectance is a flat surface's at normal incidence, and the colour is that of its mirror reflection in daylight. They and ε are means over polarisations. The film is free-standing and has that mean ε, and the sunlight is AM1.5G. The sphere is far smaller than the wavelength, and a value for a range is a mean over photon energy. The dip is the lowest clear local minimum from 390 to 750 nm, and its place is only rough.", "The lowest plasmon is taken as the first energy at which ε₁ rises through zero with an ε₂ under 2, or under 5 if that zero is sharp. The strongest peak of energy loss can lie far higher."], "values": {"unscreened_plasma_energy_of_free_electrons_eV": 2.88, "lowest_plasmon_eV": 0.61, "interband_onset_eV": 0.78, "width_of_clear_window_above_plasmon_eV": 0.17, "reflectance_percent": {"450 nm": 50, "550 nm": 46, "633 nm": 52, "650 nm": 52}, "permittivity_at_633_nm": {"ε1": 5.2, "ε2": 22}, "dip_in_reflectance": {"wavelength_nm": 570, "reflectance_percent": 43}, "interband_ε2": {"0.5 eV": 0.23, "0.75 eV": 0.87, "1 eV": 7.8, "1.25 eV": 16, "1.5 eV": 19, "2 eV": 20, "3 eV": 14, "5 eV": 5.7}, "colour_CIELAB": {"L*": 75, "a*": 0, "b*": -3, "C*": 3}, "sunlight_absorbed_by_an_opaque_piece_percent": 53, "daylight_through_a_10_nm_film_percent": 24, "absorption_of_a_small_sphere_in_water_um2_per_um3": {"400 to 700 nm": 14, "700 to 1350 nm": 3.3}, "mean_interband_ε2_from_800_to_2500_nm": 9.0}, "structure": {"cell": {"a": 8.973}, "sites": [["Sc", "24e", 0.2485, 0, 0], ["In", "8c", 0.25, 0.25, 0.25], ["C", "4a", 0, 0, 0], ["O", "4b", 0.5, 0.5, 0.5]], "relaxed_in": "r²SCAN", "starting_structure": "a calculated one from the Alexandria database"}, "ground_state": {"method": "r²SCAN", "program": "dft", "energy_above_hull_meV_per_atom": 0, "magnetic_order": "none"}, "notes_on_the_results": {"notes": ["With the transitions between bands, the lowest plasmon lies at 0.61 eV, where the mean ε₁ rises through zero and ε₂, with the free electrons' part, is 4.1. With such a loss a zero counts only if its width is under a fifth of its energy, and this one's width is 0.10 eV, which depends on the assumed damping.", "Up to 8 eV, the mean ε₂ of the transitions between bands has local peaks of 23 at 1.8 eV, 23 at 2.4 eV, 11 at 3.8 eV and 9.3 at 5.3 eV. It first reaches 1 at 0.78 eV. It stays under 1 from the plasmon up to 0.78 eV, which is a clear window of 0.17 eV.", "Between 0.5 and 5 eV, a small sphere of it in water absorbs with its most prominent peak at 4.85 eV, where its cross-section for each volume is 66 μm² per μm³ and ε is −0.31 + 6.2i. The sphere's plasmon needs ε₁ near −3.5 and a small ε₂."]}, "run_times": {"this_property": ["r²SCAN single point with independent-particle optics (10 atoms, 7×7×7 k-mesh, 84 empty bands): 2.7 min on 4 vCPUs (AMD EPYC)."]}}